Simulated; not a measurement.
{"formula": "ZnGeO3", "space_group": "C2/c", "property": "relaxed structure and formation energy", "method": {"name": "r²SCAN", "program": "dft", "known_error": "On oxides and halides in our tests, it missed measured formation enthalpies by 0.07 eV per atom and volumes by 1% on average. Its competing phases and elements may have used any of our builds. Put on one zero, their energies agreed within 0.13 meV per atom in nine of ten, but about one magnetic run in fifty ended in another state."}, "notes": ["The hull is built from a list of measured and predicted phases of these elements, in the same method. Most of those were relaxed by a learned potential and then loosely by DFT, which in a few left the potential's cell as it was.", "A label such as Zn1 counts that element's sites, in the structure's order.", "The formation energy is relative to hcp Zn, diamond Ge and O₂ molecules.", "The gap in r²SCAN is typically 20 to 30% too narrow, by our tests."], "caution": "Some of these results are doubtful; see the notes after them.", "structure": {"cell": {"a": 9.75, "b": 9.071, "c": 5.186, "beta": 102.93}, "sites": [["Zn", "4e", 0, 0.0948, 0.25], ["Zn", "4e", 0, 0.7357, 0.25], ["Ge", "8f", 0.1997, 0.4074, 0.2804], ["O", "8f", 0.1165, 0.0895, 0.6337], ["O", "8f", 0.117, 0.2567, 0.1129], ["O", "8f", 0.1411, 0.4332, 0.5813]], "relaxed_in": "r²SCAN", "before_relaxation": {"source": "a calculated one from the Alexandria database", "space_group": "C2/c", "cell": {"a": 10.233, "b": 9.545, "c": 5.509, "beta": 111.2}, "sites": [["Zn", "4e", 0, 0.1108, 0.25], ["Zn", "4e", 0, 0.7712, 0.25], ["Ge", "8f", 0.1969, 0.4129, 0.2421], ["O", "8f", 0.1164, 0.0845, 0.633], ["O", "8f", 0.119, 0.2522, 0.1128], ["O", "8f", 0.1374, 0.4538, 0.4999]]}}, "values": {"formation_energy_eV_per_atom": -1.738, "energy_above_hull_meV_per_atom": 35, "cohesive_energy_eV_per_atom": 4.51, "band_gap_eV": 2.58, "gap_is_direct": false, "least_direct_gap_eV": 2.7, "density_g_per_cm3": 5.53, "volume_Å3_per_atom": 11.18, "magnetic_order": "none", "dimensions_of_bonding": 3, "is_polar": false, "nearest_neighbours_Å": {"Ge–O": 1.72, "Zn–O": 1.97}, "neighbours": {"Zn1": "6 O (2 at 2.06, 2 at 2.08 and 2 at 2.18 Å) [ZnO₆ octahedron, angles 80 to 97°]", "Zn2": "6 O (2 at 1.97, 2 at 2.12 and 2 at 2.35 Å) [ZnO₆ octahedron, uneven bonds, angles 83 to 99°]", "Ge": "4 O (1 at 1.72, 1 at 1.75 and 2 at 1.79 Å) [GeO₄ tetrahedron, angles 106 to 119°]", "O1": "1 Ge at 1.75 Å and 3 Zn (1 at 2.06, 1 at 2.12 and 1 at 2.18 Å)", "O2": "1 Ge at 1.72 Å and 2 Zn at 1.97 and 2.08 Å", "O3": "2 Ge at 1.79 Å (119° apart) and 1 Zn at 2.35 Å"}, "shortest_distances_of_other_pairs_Å": {"Zn–Zn": 3.01, "Ge–Ge": 3.09, "Zn–Ge": 3.26}, "lowest_mixture_of_other_formulas": [{"formula": "Zn2GeO4", "space_group": "P4_122", "share_of_atoms": 0.7, "formation_energy_eV_per_atom": -1.753, "structure_is_from": "Alexandria"}, {"formula": "GeO2", "space_group": "P4_2/mnm", "share_of_atoms": 0.3, "formation_energy_eV_per_atom": -1.818, "structure_is_from": "the Materials Project"}], "energy_above_that_mixture_meV_per_atom": 35}, "notes_on_the_results": {"notes": ["DFT reaches this structure both by itself and after a learned potential has taken the relaxation's first steps. No distortion of lower symmetry was looked for, except any that an order of spins or orbitals brings, so the crystal may be unstable against one.", "The crystal's relaxation moved far from the starting structure.", "Through its 6 O, Zn1 shares edges with 5 Zn, and corners with 6 Ge. Through its 6 O, Zn2 shares edges with 3 Zn, and corners with 8 Ge. Through its 4 O, Ge shares corners with 7 Zn and 2 Ge (Ge–O–Ge 119°).", "Another structure of this formula, one from the Materials Project in space group R-3, lies 19 meV per atom below the crystal. That structure has a formation energy of −1.757 eV per atom and 9.9 Å³ per atom, and is listed with 10 atoms in its primitive cell. On its own mesh of k-points, that structure's gap is 3.2 eV in r²SCAN. The Materials Project or the COD lists a sample in that space group.", "The Zn₂GeO₄ in the mixture lies 8 meV per atom below a measured form, which is in space group R-3 (COD 9014631).", "The relaxed crystal is itself among the listed phases, one built by analogy with a form of MgGeO₃.", "No moments survive from a start with parallel spins.", "The band gap is indirect, from a point near k = (0.22, 0, −0.36) to Γ. The least direct gap lies at Γ. Here k is in the reciprocal axes of the conventional cell."]}, "run_times": {"relaxation_and_ground_state": ["The learned potential PET-MAD, first guess at the structure, which DFT may not use (20 atoms): 14 s on 4 vCPUs (AMD EPYC).", "r²SCAN single point, 2 runs (20 atoms, spin-polarised): 18 s (36 k-points) and 19 s (48 k-points) on 4 vCPUs (AMD EPYC).", "r²SCAN single point (20 atoms, 180 k-points): 12 s on 16 vCPUs (AMD EPYC).", "r²SCAN relaxation, 2 runs (20 atoms): 6 s (30 k-points, 2 steps) and 9 s (48 k-points, 7 steps) on 16 vCPUs (AMD EPYC).", "r²SCAN relaxation (20 atoms, 24 k-points, 10 steps): 20 s on 4 vCPUs (AMD EPYC).", "r²SCAN single point with band energies (20 atoms, 48 k-points, bands at 90 k-points): 11 s on 16 vCPUs (AMD EPYC).", "r²SCAN single point with band energies (20 atoms, 48 k-points, bands at 16 k-points): 15 s on 4 vCPUs (AMD EPYC).", "Together these used 16 vCPU-minutes."]}}